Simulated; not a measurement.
{"formula": "MgTiNiCu", "space_group": "F-43m", "property": "orbital make-up of the electronic states", "method": {"name": "r²SCAN, with Löwdin's projections of the states", "program": "our DFT code", "known_error": "In our tests on 61 crystals, our DFT code and VASP agreed within 0.05 eV on a centre and 1 point on a share nine times in ten, but another choice of orbitals often changes a share by 10 to 60% of itself, and typically moves a centre by 0.1 eV, or by 0.3 for an early metal's d and 0.7 for a metal's p."}, "notes": ["Our DFT code projects the states on free atoms' orbitals, made orthogonal by Löwdin's method, and our own script averages over energy, so counts and shares are approximate.", "A shell's centre is the mean energy of the middle 80% of its filled states, over all its element's atoms, and its marks are the means around their 10% and 90% points. Its count includes its share of the bonds, so a formally empty shell has one too.", "Energies are from the Fermi level, and states are counted down to −12 eV, or −17 for Ti 3d. A shell may have gaps between its marks, so its centre is a mean and needn't be a level. Weight in a distant band can pull a mark far out, and the centre too.", "Densities of states are of both spins, and are converged to about 5%, except beside narrow peaks and in dips. Those at the Fermi level are averaged over about 0.1 eV, so beside a steep edge they take in its tail.", "The rest of the states lies in shells that aren't named, such as most elements' outer s, or in no orbital, as between the atoms. Most metals' empty p shells aren't projected on, so their neighbours' counts and shares take in part of that weight."], "structure": {"cell": {"a": 6.05}, "sites": [["Mg", "4a", 0, 0, 0], ["Ti", "4b", 0.5, 0.5, 0.5], ["Ni", "4c", 0.25, 0.25, 0.25], ["Cu", "4d", 0.75, 0.75, 0.75]], "relaxed_in": "r²SCAN", "starting_structure": "a calculated one from the Alexandria database"}, "values": {"filled_shells": {"Ti 3d": {"electrons_per_atom": 3.1, "centre_eV": -1.9, "lower_mark_eV": -4.1, "upper_mark_eV": -0.2}, "Ni 3d": {"electrons_per_atom": 8.9, "centre_eV": -2.01, "lower_mark_eV": -3.0, "upper_mark_eV": -1.1}, "Cu 3d": {"electrons_per_atom": 9.7, "centre_eV": -3.53, "lower_mark_eV": -4.1, "upper_mark_eV": -2.5}}, "states_at_the_fermi_level_per_eV_per_atom": 0.79, "mean_states_per_eV_per_atom_in_ranges_from_the_fermi_level": {"−1.5 to 0 eV": 0.63, "−0.3 to 0 eV": 0.73, "0 to 0.3 eV": 0.82, "0 to 1.5 eV": 0.85}, "shares_at_the_fermi_level_percent": {"Ti 3d": 54, "Ni 3d": 18, "Cu 3d": 6, "the rest": 21}, "states_at_the_fermi_level_per_eV_per_atom_of_its_element": {"Ti 3d": 1.72, "Ni 3d": 0.59, "Cu 3d": 0.2}}, "ground_state": {"method": "r²SCAN", "program": "our DFT code", "energy_above_hull_meV_per_atom": 95, "magnetic_order": "none"}, "notes_on_the_results": {"notes": ["Within 1.5 eV of the Fermi level the density of states, per eV and atom and averaged over about 0.1 eV, is highest (2.16) at +1.35 eV. Within 1.5 eV of the Fermi level it is lowest (0.27) at +0.55 eV."]}, "run_times": {"this_property": ["Our DFT code, r²SCAN single point with density of states (4 atoms, 10×10×10 k-mesh, 19×19×19 k-mesh for the density of states): 20 s on 4 vCPUs (AMD EPYC)."]}}